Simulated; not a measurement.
{"series": "Au on La's site in different crystals", "what_changes": "the host, in order of its band gap", "about": "These values are gathered from the members' own records, and the series may have further members that aren't given here. A pair of members is compared in the methods that have both. The methods disagree on it if two put it in opposite orders, each by more than any stated margin, and it's otherwise too close to tell if one is within that margin. Signs are counted likewise. A percentage is null where the mean size is within the margin. Agreement between methods doesn't show that they're right.", "quantities": [{"quantity": "the acceptor level, at which it turns negative, in eV above the valence-band top", "methods_and_checks": ["Each member is one guest atom in a supercell at one k-point, corrected for the cell's size, and usually by a larger cell in r²SCAN, which in narrow gaps has four. With VASP its structures were searched for in PBEsol and relaxed in r²SCAN, with rVV10 where that is named. The hybrids HSE06 and DD-RSH-CAM, in our DFT code, start mainly from those and from each other's, and r²SCAN's levels are set against HSE06's band edges, so the three aren't independent. Spin–orbit coupling is left out. Where an element has several sites, members may be on different ones. A value that isn't settled is left out, and the members' own records have further doubts. On 104 measured levels r²SCAN was 14% of the gap off on average, which passed our mark. It missed on 3d metals on a site and in Ge. On 105 measured levels HSE06 was 13% of the gap off on average, which passed our mark. It missed on 3d metals on a site, on interstitials and in Ge. On 98 measured levels DD-RSH-CAM was 16% of the gap off on average, which passed our mark. It missed on 3d metals on a site, on interstitials, in Ge, on single acceptors, on interstitial hydrogen and on 3d metals. The tests of the method as it's run here weren't blind: the calculation, and our rules for which values count, were refined after results on those cases had been seen, though nothing was fitted to them. In earlier blind tests against measurement, all three passed our mark on hydrogen and missed it on single donors, and r²SCAN passed it on 3d metals and missed it on single acceptors. A level in the gap is never negative, so the tally of signs says nothing here."], "members": [{"member": "La2O3 (Ia-3)", "note": "It is (0/−2) in each method. It has no larger supercell.", "r²SCAN": 2.04, "HSE06": 1.98, "DD-RSH-CAM": 2.73}, {"member": "La2O3 (P-3m1)", "note": "It is (0/−2) in each method.", "r²SCAN": 2.27, "HSE06": 2.23, "DD-RSH-CAM": 2.82}, {"member": "LaAlO3 (R-3c)", "note": "It is (0/−2) in each method. It has no larger supercell.", "r²SCAN": 1.74, "HSE06": 1.72, "DD-RSH-CAM": 2.22}], "agreement": {"margin": 0.05, "all methods": {"on_each_member's_sign": {"agree": 3, "disagree": 0}, "on_each_pair's_order": {"agree": 3, "disagree": 0}}, "HSE06 against r²SCAN": {"on_each_member's_sign": {"agree": 3, "disagree": 0}, "on_each_pair's_order": {"agree": 3, "disagree": 0}, "mean_difference": -0.04, "mean_absolute_difference_as_percent_of_the_mean_size": 2.0, "mean_absolute_difference_in_changes_between_members_as_percent_of_their_mean_size": 7.5}, "DD-RSH-CAM against r²SCAN": {"on_each_member's_sign": {"agree": 3, "disagree": 0}, "on_each_pair's_order": {"agree": 3, "disagree": 0}, "mean_difference": 0.573, "mean_absolute_difference_as_percent_of_the_mean_size": 28.4, "mean_absolute_difference_in_changes_between_members_as_percent_of_their_mean_size": 39.6}}}, {"quantity": "formation energy from the elements at 0 K, with the Fermi level in mid-gap, in eV", "methods_and_checks": ["The guest comes from its element at 0 K, and any atom that it replaces returns to its own, so no compound limits their chemical potentials. The Fermi level is in the middle of HSE06's gap, and each method has its own lowest charge there. The elements have r²SCAN's structures and magnetic orders in each method, but for weak moments and moves worth under 0.05 eV, and any change that r²SCAN found in a larger supercell is added in each. Unless it's noted otherwise, the r²SCAN and rev-vdW-DF2 values are VASP's, shifted by our DFT code's difference from it on single points in r²SCAN. The HSE06 value comes from the same code and supercells as its levels, with no dispersion forces. The rev-vdW-DF2 value comes from single points in VASP on r²SCAN's structures and spins, at each charge within 0.5 eV of the lowest in r²SCAN. HSE06's and rev-vdW-DF2's formation energies haven't been checked against measurements."], "members": [{"member": "La2O3 (Ia-3)", "note": "It has no larger supercell.", "r²SCAN": 9.06, "rev-vdW-DF2": 8.55}, {"member": "La2O3 (P-3m1)", "note": "HSE06's value rests on elemental La, and a hybrid is poorly suited to a metal with partly filled d bands.", "r²SCAN": 8.53, "HSE06": 8.46, "rev-vdW-DF2": 8.02}, {"member": "LaAlO3 (R-3c)", "note": "HSE06's value rests on elemental La, and a hybrid is poorly suited to a metal with partly filled d bands. It has no larger supercell.", "r²SCAN": 10.08, "HSE06": 9.86, "rev-vdW-DF2": 9.55}], "agreement": {"margin": 0.1, "all methods": {"on_each_member's_sign": {"agree": 3, "disagree": 0}, "on_each_pair's_order": {"agree": 3, "disagree": 0}}, "rev-vdW-DF2 against r²SCAN": {"on_each_member's_sign": {"agree": 3, "disagree": 0}, "on_each_pair's_order": {"agree": 3, "disagree": 0}, "mean_difference": -0.517, "mean_absolute_difference_as_percent_of_the_mean_size": 5.6, "mean_absolute_difference_in_changes_between_members_as_percent_of_their_mean_size": 1.3}, "HSE06 against r²SCAN": {"on_each_member's_sign": {"agree": 2, "disagree": 0}, "on_each_pair's_order": {"agree": 1, "disagree": 0}, "mean_difference": -0.145, "mean_absolute_difference_as_percent_of_the_mean_size": 1.6, "mean_absolute_difference_in_changes_between_members_as_percent_of_their_mean_size": 9.7}}}, {"quantity": "the donor level, at which it stops being positive, in eV below the conduction-band bottom", "methods_and_checks": ["Each member is one guest atom in a supercell at one k-point, corrected for the cell's size, and usually by a larger cell in r²SCAN, which in narrow gaps has four. With VASP its structures were searched for in PBEsol and relaxed in r²SCAN, with rVV10 where that is named. The hybrids HSE06 and DD-RSH-CAM, in our DFT code, start mainly from those and from each other's, and r²SCAN's levels are set against HSE06's band edges, so the three aren't independent. Spin–orbit coupling is left out. Where an element has several sites, members may be on different ones. A value that isn't settled is left out, and the members' own records have further doubts. On 104 measured levels r²SCAN was 14% of the gap off on average, which passed our mark. It missed on 3d metals on a site and in Ge. On 105 measured levels HSE06 was 13% of the gap off on average, which passed our mark. It missed on 3d metals on a site, on interstitials and in Ge. On 98 measured levels DD-RSH-CAM was 16% of the gap off on average, which passed our mark. It missed on 3d metals on a site, on interstitials, in Ge, on single acceptors, on interstitial hydrogen and on 3d metals. The tests of the method as it's run here weren't blind: the calculation, and our rules for which values count, were refined after results on those cases had been seen, though nothing was fitted to them. In earlier blind tests against measurement, all three passed our mark on hydrogen and missed it on single donors, and r²SCAN passed it on 3d metals and missed it on single acceptors. A level in the gap is never negative, so the tally of signs says nothing here."], "members": [{"member": "La2O3 (P-3m1)", "note": "It is (+2/0) in each method.", "r²SCAN": 4.12, "HSE06": 3.96, "DD-RSH-CAM": 4.2}, {"member": "LaAlO3 (R-3c)", "note": "It rests on a trapped carrier's orbital in r²SCAN. It has no larger supercell.", "r²SCAN": 4.38, "HSE06": 4.91, "DD-RSH-CAM": 5.14}], "agreement": {"margin": 0.05, "all methods": {"on_each_member's_sign": {"agree": 2, "disagree": 0}, "on_each_pair's_order": {"agree": 1, "disagree": 0}}, "HSE06 against r²SCAN": {"on_each_member's_sign": {"agree": 2, "disagree": 0}, "on_each_pair's_order": {"agree": 1, "disagree": 0}, "mean_difference": 0.185, "mean_absolute_difference_as_percent_of_the_mean_size": 8.1, "mean_absolute_difference_in_changes_between_members_as_percent_of_their_mean_size": 265.4}, "DD-RSH-CAM against r²SCAN": {"on_each_member's_sign": {"agree": 2, "disagree": 0}, "on_each_pair's_order": {"agree": 1, "disagree": 0}, "mean_difference": 0.42, "mean_absolute_difference_as_percent_of_the_mean_size": 9.9, "mean_absolute_difference_in_changes_between_members_as_percent_of_their_mean_size": 261.5}}}]}